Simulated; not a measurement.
{"material": "amorphous W₅₂Zr₄₈", "nominal_atomic_percent": {"W": 52.0, "Zr": 48.0}, "how_its_cells_were_made": "The learned potential PET-MAD-S 1.6 cooled 6 melts of about 100 atoms (starting temperature 2500 to 2900 K) at 20 to 23 K/ps, with its pressure corrected to DFT's, to 45% of their starting temperature, and then to 300 K in a few ps. VASP, in r²SCAN at one k-point, without spin, then relaxed each glass's atoms and volume at 0 K. So fast a quench leaves more disorder than a real glass has, and the composition may really crystallise or unmix.", "cell": "Number 5 of 6. One cell's values scatter about the glass's.", "atoms_in_the_cell": {"W": 52, "Zr": 48}, "structure": {"method": "A learned potential's quench, relaxed in r²SCAN by VASP.", "cubic_cell_side_angstrom": 12.505, "positions_angstrom": {"W": [[6.31, 6.36, 9.4], [3.34, 6.9, 5.71], [0.43, 11.97, 3.39], [9.9, 4.28, 3.4], [11.95, 5.24, 2.21], [8.17, 5.98, 4.83], [10.49, 11.77, 11.05], [1.6, 2.38, 0.1], [5.1, 11.41, 9.44], [10.71, 0.71, 4.35], [4.1, 8.92, 4.12], [5.72, 8.84, 9.42], [4.88, 4.91, 10.85], [4.19, 7.47, 11.36], [9.05, 2.92, 8.02], [5.65, 6.37, 0.92], [9.17, 3.14, 10.71], [3.96, 2.61, 3.62], [10.77, 10.57, 4.44], [9.88, 10.68, 8.13], [2.49, 0.92, 2.08], [2.57, 4.22, 5.38], [8.06, 11.65, 3.58], [8.91, 5.45, 9.44], [6.15, 1.25, 4.62], [6.5, 2.44, 7.11], [1.75, 2.78, 7.54], [9.53, 3.68, 0.83], [10.42, 0.72, 8.94], [3.95, 2.05, 6.31], [5.46, 12.49, 7.02], [0.96, 6.52, 4.89], [12.35, 4.13, 4.66], [12.42, 4.21, 12.34], [3.97, 8.23, 1.59], [6.69, 2.56, 12.01], [7.38, 5.01, 12.08], [6.21, 10.71, 5.07], [5.98, 6.66, 3.76], [7.42, 5.02, 7.18], [7.08, 10.37, 7.57], [12.34, 9.73, 2.16], [8.63, 0.79, 11.89], [9.72, 9.3, 2.28], [5.57, 4.37, 5.2], [1.72, 3.76, 2.57], [2.41, 10.48, 2.2], [6.0, 0.12, 11.67], [11.98, 7.38, 0.92], [6.78, 3.65, 9.51], [1.56, 7.66, 2.59], [2.98, 9.86, 9.82]], "Zr": [[4.48, 1.85, 9.46], [7.91, 10.9, 0.75], [3.14, 12.42, 11.58], [1.33, 1.63, 4.83], [10.74, 9.32, 12.0], [8.02, 10.43, 10.34], [3.7, 5.61, 3.06], [7.56, 7.82, 11.74], [0.87, 6.95, 10.5], [12.14, 11.81, 6.63], [8.66, 0.02, 6.3], [5.96, 7.49, 6.52], [7.51, 0.66, 9.22], [11.08, 7.46, 3.87], [11.41, 2.33, 6.66], [11.38, 1.73, 11.78], [2.58, 12.21, 7.79], [5.07, 10.01, 12.11], [11.36, 8.68, 6.59], [10.32, 5.91, 11.78], [1.74, 9.08, 12.31], [8.53, 2.95, 5.16], [11.95, 2.1, 2.25], [5.59, 1.11, 1.77], [3.51, 7.12, 8.69], [1.25, 9.58, 4.84], [1.43, 8.71, 7.69], [6.72, 4.0, 2.55], [4.18, 3.44, 0.65], [3.48, 12.09, 4.61], [4.39, 4.57, 7.79], [11.15, 7.39, 9.14], [2.18, 4.03, 10.12], [5.12, 11.06, 2.46], [11.57, 3.95, 9.28], [10.34, 5.42, 6.58], [2.23, 5.84, 0.35], [0.92, 5.57, 7.48], [10.48, 11.95, 1.64], [0.58, 11.93, 0.29], [0.06, 10.58, 9.61], [6.79, 8.85, 2.55], [8.48, 7.9, 8.15], [4.13, 9.83, 6.93], [8.56, 1.55, 2.25], [8.53, 9.02, 5.17], [0.8, 1.08, 9.57], [8.75, 6.5, 1.96]]}}, "density": {"method": "The volume that VASP's r²SCAN gave after the learned potential's quench.", "known_error": "Against 31 measured amorphous metals it was 3% high on average, and its root-mean-square error in a change was 9%.", "g_per_cm3": 11.8}, "resistivity": {"method": "Calculated by the Kubo–Greenwood formula, in r²SCAN without spin, by our plane-wave PAW DFT code, at 500 eV on a shifted 3×3×3 mesh. The formula's delta function is broadened to a half-width of 0.1 eV at 1/e of its height. The conductivity is averaged over the axes. The structure is VASP's relaxed one, with no thermal motion, so the temperature enters only by the Fermi function. Spin–orbit coupling, localisation beyond the cell, and a real sample's impurities, voids and surfaces are left out.", "known_error": "It narrowly missed our bar on 93 measured amorphous metals with under 40% of Mn, Fe and Co. It was about 10% low on average, and the root-mean-square error of the logarithm was 26% (32% among films), against 53% for one constant. By a split made afterwards, the 71 that are based on transition metals give 21% against 28%, with 83% of clearly different pairs in the right order, where our bar is 85%. All ten that measure over 300 µΩ cm came out at 0.4 to 0.7 of that. Only one of the 93 held nitrogen, and none was a boride or phosphide of an early transition metal.", "at_300_k_microohm_cm": 142.0, "at_other_broadenings_microohm_cm": {"0.05 eV": 147.0, "0.2 eV": 142.0, "0.4 eV": 139.0}, "notes_on_the_results": {"cautions": ["Among the checked alloys that were calculated at 100 to 200 µΩ cm, one constant did as well as this method (22%), so a small difference from another such alloy may not be real."]}}, "density_of_states": {"method": "Our sums over the same levels, in r²SCAN without spin, by our plane-wave PAW DFT code, each broadened by exp(−x²/s²) with s = 0.15 eV, and counting both spins.", "known_error": "It wasn't checked against measurements. A measured Sommerfeld coefficient is larger than the bare one, by the electrons' coupling to vibrations and spins.", "at_the_fermi_level_per_ev_and_atom": 0.89}, "run_times": ["r²SCAN ground state and Kubo–Greenwood sums in our DFT code (100 atoms): 317 s on 16 vCPUs (AMD EPYC)."]}